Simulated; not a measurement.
{"formula": "Pd3Cu5Au3", "space_group": "Cm", "property": "orbital make-up of the electronic states", "method": {"name": "r²SCAN, with Löwdin's projections of the states", "program": "our DFT code", "known_error": "In our tests on 61 crystals, our DFT code and VASP agreed within 0.05 eV on a centre and 1 point on a share nine times in ten, but another choice of orbitals often changes a share by 10 to 60% of itself, and typically moves a centre by 0.1 eV, or by 0.3 for an early metal's d and 0.7 for a metal's p."}, "notes": ["Our DFT code projects the states on free atoms' orbitals, made orthogonal by Löwdin's method, and our own script averages over energy, so counts and shares are approximate.", "A shell's centre is the mean energy of the middle 80% of its filled states, over all its element's atoms, and its marks are the means around their 10% and 90% points. Its count includes its share of the bonds, so a formally empty shell has one too.", "Energies are from the Fermi level, and states are counted down to −12 eV. A shell may have gaps between its marks, so its centre is a mean and needn't be a level. Weight in a distant band can pull a mark far out, and the centre too.", "Densities of states are of both spins, and are converged to about 5%, except beside narrow peaks and in dips. Those at the Fermi level are averaged over about 0.1 eV, so beside a steep edge they take in its tail.", "These states are calculated without spin–orbit coupling, which would split Au 5d."], "caution": "Some of these results are doubtful; see the notes after them.", "structure": {"cell": {"a": 13.879, "b": 3.81, "c": 6.127, "beta": 105.93}, "sites": [["Pd", "2a", 0, 0, 0], ["Pd", "2a", 0.2669, 0, 0.3464], ["Pd", "2a", 0.5515, 0, 0.7338], ["Cu", "2a", 0.1796, 0, 0.8983], ["Cu", "2a", 0.3605, 0, 0.807], ["Cu", "2a", 0.4516, 0, 0.2592], ["Cu", "2a", 0.6333, 0, 0.1728], ["Cu", "2a", 0.726, 0, 0.622], ["Au", "2a", 0.0915, 0, 0.4488], ["Au", "2a", 0.8106, 0, 0.0588], ["Au", "2a", 0.9052, 0, 0.5422]], "relaxed_in": "r²SCAN", "starting_structure": "a calculated one from the Alexandria database"}, "values": {"filled_shells": {"Pd 4d": {"electrons_per_atom": 9.5, "centre_eV": -2.61, "lower_mark_eV": -5.2, "upper_mark_eV": -0.9}, "Cu 3d": {"electrons_per_atom": 9.8, "centre_eV": -2.38, "lower_mark_eV": -4.0, "upper_mark_eV": -1.3}, "Au 5d": {"electrons_per_atom": 9.7, "centre_eV": -4.67, "lower_mark_eV": -6.1, "upper_mark_eV": -1.9}}, "states_at_the_fermi_level_per_eV_per_atom": 0.28, "mean_states_per_eV_per_atom_in_ranges_from_the_fermi_level": {"−1.5 to 0 eV": 1.16, "−0.3 to 0 eV": 0.3, "0 to 0.3 eV": 0.28, "0 to 1.5 eV": 0.28}, "shares_at_the_fermi_level_percent": {"Pd 4d": 27, "Cu 3d": 15, "Au 5d": 8, "the rest": 50}, "states_at_the_fermi_level_per_eV_per_atom_of_its_element": {"Pd 4d": 0.28, "Cu 3d": 0.095, "Au 5d": 0.08}}, "ground_state": {"method": "r²SCAN", "program": "our DFT code", "energy_above_hull_meV_per_atom": 38, "magnetic_order": "none"}, "notes_on_the_results": {"notes": ["Within 1.5 eV of the Fermi level the density of states, per eV and atom and averaged over about 0.1 eV, is highest (2.53) at the lower end of that range. Within 1.5 eV of the Fermi level it is lowest (0.26) at the upper end of that range.", "The rest of the states lies in shells that aren't named, such as most elements' outer s, or in no orbital, as between the atoms. At the Fermi level it is so large that the named shells are a poor description. Most metals' empty p shells aren't projected on, so their neighbours' counts and shares take in part of that weight."]}, "run_times": {"this_property": ["Our DFT code, r²SCAN single point with density of states (11 atoms, 600 k-points, 3,564-point k-mesh for the density of states): 2.9 min on 16 vCPUs (AMD EPYC)."]}}